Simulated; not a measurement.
{"step": "CH3C(CH2)O* → CH2C(CH2)O* + H*", "face": "Pt(111)", "about": "Part of a network of reactions for the thermal atomic layer deposition of Pt on itself. The slab was cut from the crystal at rev-vdW-DF2's lattice (a = 3.954 Å), and is 6.8 Å thick, with its lowest 50% of atoms held. In rev-vdW-DF2's tests of this slab with Cl, CO and an adatom, a finer k-mesh than the energies' moved an energy of adsorption by up to 0.02 eV (1.5%), a wider cell (where the site was the same) by 0.03 eV (1.7%), and more held layers by 0.04 eV (2.7%), where the percentages are of those energies' mean size.", "method": "Plane-wave PAW DFT in our DFT code. rev-vdW-DF2 made the structures and vibrations, from starts that learned potentials proposed, and r²SCAN+rVV10, optB88-vdW and RPBE are single points on those structures. optB88-vdW is close kin to rev-vdW-DF2, so their agreement shows little, and RPBE has no dispersion, so it binds large fragments too weakly. A star marks what is adsorbed. Each fragment is alone in its cell on a clean face, where a film that grows is crowded and rough. Energies are electronic, with no zero-point energy unless they say so. The slab is Pt76, with its lowest 38 atoms held, in a cell of 1.29 nm² by 25 Å, with a dipole correction. Its k-mesh is 2×2 shifted for structures and 3×3 shifted for energies, which are extrapolated from a Gaussian smearing of 0.2 eV. Each energy had a search for lower electronic states. rev-vdW-DF2's also tested for a magnet, and the other methods have spin only where it found one. Wavenumbers are with the slab held still, so by the reduced mass the stretch of a bond to one of its atoms is too low, by up to about half where that atom is much the lighter. Reactants and products are each at their lowest found, and apart, from runs that aren't among those timed here. Atoms count as bonded within 1.22 times the sum of their covalent radii plus 0.1 Å, and hollows of different stacking aren't told apart.", "search": "The learned potential PET-MAD began 18 scans and 40 guesses with the bonds half made, and refined the lowest, which it also tried at 24 other places. Another learned potential climbed from 32 copies of the lowest tops. DFT tried 3 of the lowest paths, and a lower one may exist. Moves between sites and conformers are taken to be faster than the step. One calculator jumped between all these structures, which is the likely cause of any warning on its trajectory's energy.", "known_errors": ["Against 15 barriers of small molecules on Ru, Rh, Ir and NiAl, derived from measurements (three are those of functionals that match molecular beams, one of them RPBE), the mean absolute error was 0.41 eV (46% of the mean size) in rev-vdW-DF2, 0.50 (55%) in r²SCAN+rVV10, 0.35 (39%) in optB88-vdW and 0.16 (18%) in RPBE. On average rev-vdW-DF2 put the 7 from the gas 0.56 eV (77%) too low, the 5 splittings on the surface 0.29 eV (31%) too low and the 3 recombinations 0.28 eV (22%) too high. In rev-vdW-DF2, 29 differences between them of over 0.2 eV (0.87 on average) were 58% off, and 86% had the right sign. So rev-vdW-DF2 missed our pass mark (0.2 eV and 25%, with differences under 50% off and 85% right in sign). RPBE met it. Trends between faces are barely tested. No measured case had a halogen, a precursor or a large ligand, or was on Mo or a silicide.", "A random 162 steps were searched again on PET-MAD alone, about three times as hard and from another seed. In rev-vdW-DF2 its top was over 0.1 eV lower (about 14% of a typical barrier) in 24, and that much higher in 11. Only 10 of the lower ones were converged saddles that lead to the products, and those were at most 0.5 eV lower.", "As a test of the program alone, VASP made r²SCAN+rVV10 single points on the same structures for 1099 steps of smaller fragments without spin. Its barriers differed from our DFT code's by a mean 0.004 eV (0.6% of their mean size), and by at most 0.03."], "outcome": "The top is a saddle that was converged on DFT's forces, with a negative curvature along its mode. DFT relaxations from its two sides gave the structures before and after it. Those could stop at 0.05 eV/Å, so either may be a shelf and no true minimum.", "top_above_the_reactants_eV": {"rev-vdW-DF2": 0.73, "r²SCAN+rVV10": 0.61, "optB88-vdW": 0.84, "RPBE": 1.09, "range": "0.48 eV, 59% of their mean size (0.23 eV without RPBE)"}, "reaction_energy_eV": {"rev-vdW-DF2": -0.22, "r²SCAN+rVV10": -0.44, "optB88-vdW": -0.11, "RPBE": 0.18, "range": "0.62 eV, 261% of their mean size (0.33 eV without RPBE)", "signs": "differ, but only by RPBE's"}, "rates": {"about": "By transition-state theory, at kT/h over the highest in free energy of the top and the two sides, with no tunnelling, diffusion or count of equivalent paths. Where two fragments meet, a constant is per site, and is to be multiplied by both coverages. The adsorbate's atoms vibrate harmonically on a rigid slab, with imaginary modes and those under 50 cm⁻¹ raised to that, which understates the entropy of what is loosely bound.", "°C": [200, 300, 400], "forward": {"rev-vdW-DF2_zero_point_change_to_the_top_eV": -0.14, "rev-vdW-DF2_prefactor_over_the_top_at_300_°C_per_s": "1.0e+12", "log10_rate_constant_per_s": {"rev-vdW-DF2": [5.8, 6.9, 7.7], "r²SCAN+rVV10": [7.0, 7.9, 8.5], "optB88-vdW": [4.5, 5.9, 6.8], "RPBE": [1.9, 3.7, 4.9], "range": [5.1, 4.2, 3.6], "range_without_RPBE": [2.5, 2.0, 1.7]}}, "backward": {"rev-vdW-DF2_zero_point_change_to_the_top_eV": -0.01, "rev-vdW-DF2_prefactor_over_the_top_at_300_°C_per_s": "1.3e+13", "log10_rate_constant_per_s": {"rev-vdW-DF2": [3.0, 4.8, 6.1], "r²SCAN+rVV10": [1.9, 3.9, 5.3], "optB88-vdW": [3.0, 4.8, 6.1], "RPBE": [3.4, 5.1, 6.3], "range": [1.5, 1.2, 1.0], "range_without_RPBE": [1.1, 0.9, 0.8]}}}, "in_rev-vdW-DF2": {"apart": {"CH3C(CH2)O*": "C to 1 Pt; O to 1 Pt", "CH2C(CH2)O*": "C to 1 Pt (×2); O to 1 Pt", "H*": "H to 3 Pt"}, "along_the_path": {"before": {"eV_against_the_top_on_the_structures_mesh": -0.72, "parting_C5–H6_Å": 1.1, "bonded": "C to 1 Pt; O to 1 Pt"}, "top": {"eV_against_the_top_on_the_structures_mesh": 0.0, "parting_C5–H6_Å": 1.45, "bonded": "C to 1 Pt (×2); H to 1 Pt; O to 1 Pt"}, "after": {"eV_against_the_top_on_the_structures_mesh": -0.62, "parting_C5–H6_Å": 2.33, "bonded": "C to 1 Pt (×2); H to 2 Pt; O to 1 Pt"}}, "at_the_top": {"bonds_to_the_slab_Å": {"C1–Pt(s)": [2.1], "C5–Pt(s)": [2.32], "H6–Pt(s)": [1.69], "O9–Pt(s)": [2.14]}, "own_bonds_Å": {"C1–H2": 1.1, "C1–H3": 1.1, "C1–C4": 1.47, "C4–C5": 1.48, "C5–H7": 1.1, "C5–H8": 1.09, "C4–O9": 1.29}, "bader_charge_e": -0.09, "bader_charges_e": {"C1": -0.06, "H2": 0.04, "H3": 0.07, "C4": 0.76, "C5": -0.11, "H6": 0.09, "H7": 0.09, "H8": 0.07, "O9": -1.04}, "work_function_eV": {"clean": 5.95, "with_it": 5.27}, "d_band_centre_of_the_bonded_atoms_when_clean_eV": -2.18, "largest_move_of_a_slab_atom_Å": 0.14, "wavenumbers_cm-1": "841i 82 120 129 258 328 359 404 458 497 652 765 822 887 999 1012 1060 1074 1226 1353 1399 1411 1693 2980 2983 3059 3087", "structure_Å": "C1 0.00 0.00 2.16; H2 0.61 -0.80 2.59; H3 -1.03 0.02 2.55; C4 0.62 1.33 2.21; C5 2.07 1.49 2.44; H6 2.94 2.07 1.44; H7 2.29 2.41 3.00; H8 2.60 0.61 2.81; O9 -0.11 2.40 2.12; Pt(s) -0.15 -0.32 0.10; Pt(s) 2.16 1.37 0.12; Pt(s) -0.53 2.59 0.03"}}, "run_times": ["a search for a fragment's poses with the learned potential PET-MAD (85 atoms): 665 s on 16 vCPUs (AMD EPYC).", "a search for a step's saddles with the learned potential PET-MAD (85 atoms): 1,016 s on 16 vCPUs (AMD EPYC).", "rev-vdW-DF2 search for a saddle and its ends in our DFT code, with the learned potential PET-MAD choosing the steps, 2 runs (85 atoms): 822 to 1,311 s each on 16 vCPUs (AMD EPYC, Intel Xeon).", "rev-vdW-DF2 relaxation of a slab in our DFT code (76 atoms): 85 s on 16 vCPUs (Intel Xeon).", "rev-vdW-DF2 single point on a slab in our DFT code, with a search for lower electronic states, 3 runs (76 to 85 atoms): 26 to 534 s each on 16 vCPUs (AMD EPYC).", "r²SCAN+rVV10 single point on a slab in our DFT code, with a search for lower electronic states, 2 runs (76 to 85 atoms): 201 to 366 s each on 16 vCPUs (AMD EPYC).", "optB88-vdW single point on a slab in our DFT code, with a search for lower electronic states, 2 runs (76 to 85 atoms): 106 to 133 s each on 16 vCPUs (AMD EPYC).", "RPBE single point on a slab in our DFT code, with a search for lower electronic states, 2 runs (76 to 85 atoms): 88 to 94 s each on 16 vCPUs (Intel Xeon).", "searches for saddles and their ends with a learned potential, and not DFT (85 atoms): 17 s on one shared H100.", "rev-vdW-DF2 force constants of an adsorbate by finite differences in our DFT code, 2 runs (85 atoms): 617 to 1,888 s each on 16 vCPUs (AMD EPYC, Intel Xeon)."]}